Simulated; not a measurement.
{"formula": "Nb2Se3S", "space_group": "P3m1", "property": "electric field gradients and quadrupole couplings", "method": {"name": "r²SCAN+rVV10", "program": "dft", "known_error": "In our tests on 74 crystals, none a known magnet or with a U, 83 quadrupole couplings lay typically 10% from the measured ones, but small ones can be far off, and in four salts with nearly degenerate d orbitals Fe's Mössbauer splittings were mostly 1.6 to 3 times too large."}, "notes": ["The gradients are for atoms at rest. Vzz is the tensor's principal value of largest size. A coupling is the size of eQVzz/h, for the isotope's tabulated quadrupole moment Q (Stone, IAEA, INDC(NDS)-0833, 2021). A site's number counts its element's sites in the structure's order.", "The gradients are those of the magnetic state, whose order, uneven filling of the orbitals or slight distortion can give a site a gradient or an asymmetry that the structure's symmetry forbids. Where it makes a site's atoms differ, the largest is given. An NQR line leaves out the hyperfine field of that order, which would split it.", "The remaining notes are on the crystal's structure and ground state.", "r²SCAN+rVV10 can give a metal moments that are too large, or that the real one lacks, and can choose the wrong order."], "caution": "Some of these results are doubtful; see the notes after them.", "structure": {"cell": {"a": 3.442, "c": 12.649}, "sites": [["Nb", "1a", 0, 0, 0], ["Nb", "1a", 0, 0, 0.4854], ["Se", "1b", "1/3", "2/3", 0.1325], ["Se", "1b", "1/3", "2/3", 0.8673], ["Se", "1c", "2/3", "1/3", 0.6202], ["S", "1c", "2/3", "1/3", 0.3674]], "relaxed_in": "r²SCAN+rVV10", "starting_structure": "a calculated one from the Open Quantum Materials Database"}, "values": {"sites": {"Nb1": {"Vzz_1e21_V_per_m2": -7.77, "asymmetry": 0.0, "Vzz_axis": "along c", "isotope": "93Nb", "quadrupole_coupling_size_MHz": 60.1, "highest_NQR_line_MHz": 10.0}, "Nb2": {"Vzz_1e21_V_per_m2": -7.0, "asymmetry": 0.0, "Vzz_axis": "along c", "isotope": "93Nb", "quadrupole_coupling_size_MHz": 54.2, "highest_NQR_line_MHz": 9.03}, "Se1": {"Vzz_1e21_V_per_m2": -5.43, "asymmetry": 0.0}, "Se2": {"Vzz_1e21_V_per_m2": -5.67, "asymmetry": 0.0}, "Se3": {"Vzz_1e21_V_per_m2": -8.25, "asymmetry": 0.0}, "S": {"Vzz_1e21_V_per_m2": -2.58, "asymmetry": 0.0, "isotope": "33S", "quadrupole_coupling_size_MHz": 4.33, "highest_NQR_line_MHz": 2.17}}}, "ground_state": {"method": "r²SCAN+rVV10", "program": "dft", "energy_above_hull_meV_per_atom": 8, "magnetic_order": "ferromagnetic", "kind_of_order_is_decided_in_this_method": false}, "notes_on_the_results": {"notes": ["By Löwdin's projections, Nb1's d orbitals hold 4.08 electrons, and dxy + dx²−y² − (dxz + dyz)/2 − dz² is −0.01, with z along the axis of Vzz; Nb2's d orbitals hold 4.02 electrons, and dxy + dx²−y² − (dxz + dyz)/2 − dz² is +0.01, with z along the axis of Vzz. These counts move charge from anions to cations, so they compare only between sites with like neighbours, and to about 0.03 electron. A positive imbalance makes Vzz more positive, but uneven p orbitals, which aren't counted, often outweigh it.", "At Se1, Se2, Se3 and S, a coarser mesh of k-points may change the gradient by up to a quarter, or by 0.04 × 10²¹ V/m² where it is small.", "The remaining notes are on the crystal's structure and ground state.", "The magnetic order is undecided, since the lowest states are too close to rank with confidence."]}, "run_times": {"this_property": ["r²SCAN+rVV10 single point with electric field gradients, 2 runs (6 atoms, spin-polarised): 62 s (1,805 k-points) and 2.0 min (3,888 k-points) on 16 vCPUs (AMD EPYC).", "r²SCAN+rVV10 single point (6 atoms, 1,024 k-points, spin-polarised): 38 s on 16 vCPUs (AMD EPYC).", "Together these used 59 vCPU-minutes."]}}